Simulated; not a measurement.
{"fragment": "SiCl2I2", "formula": "SiCl2I2", "face": "HfSi(210)", "about": "Part of a network of reactions for the thermal atomic layer deposition of HfSi on itself. The slab was cut from the crystal at rev-vdW-DF2's lattice (a = 6.878, b = 3.778, c = 5.234 Å), and is 6.0 Å thick, with its lowest 42% of atoms held and Si outermost. In rev-vdW-DF2 it had the lowest surface energy of 39 endings of 9 low-index faces that aren't polar, each in its smallest cell, at chemical potentials midway between those of the film's equilibria with its two neighbouring solids. In rev-vdW-DF2's tests of this slab with Cl, CO and an adatom, a finer k-mesh than the energies' moved an energy of adsorption by up to 0.004 eV (0.2%), a wider cell (where the site was the same) by 0.009 eV (0.5%), and more held layers by 0.07 eV (4.1%), where the percentages are of those energies' mean size.", "method": "Plane-wave PAW DFT. rev-vdW-DF2 made the structures and vibrations, from starts that learned potentials proposed, and r²SCAN+rVV10, optB88-vdW and RPBE are single points on those structures. optB88-vdW is close kin to rev-vdW-DF2, so their agreement shows little, and RPBE has no dispersion, so it binds large fragments too weakly. A star marks what is adsorbed. Each fragment is alone in its cell on a clean face, where a film that grows is crowded and rough. Energies are electronic, with no zero-point energy unless they say so. The slab is Hf24Si24, with its lowest 20 atoms held, in a cell of 1.07 nm² by 25 Å, with a dipole correction. Its k-mesh is 2×2 shifted for structures and 3×3 for energies, which are extrapolated from a Gaussian smearing of 0.2 eV. Each energy had a search for lower electronic states. rev-vdW-DF2's also tested for a magnet, and the other methods have spin only where it found one. Free molecules and solids were relaxed in rev-vdW-DF2 too, in cells and meshes of their own, and each method has one cutoff for them and the slab. Atoms count as bonded within 1.22 times the sum of their covalent radii plus 0.1 Å, and hollows of different stacking aren't told apart. Wavenumbers are with the slab held still, so by the reduced mass the stretch of a bond to one of its atoms is too low, by up to about half where that atom is much the lighter.", "search": "The learned potential PET-MAD relaxed 112 starts, which were made by bringing the free molecule down onto the face, and as that could put its centre on the slab, 72 more that were docked. It then tried 96 changes to the lowest. Another learned potential relaxed 144 more starts. DFT relaxed 6 of the proposed structures.", "known_errors": ["Against 9 binding energies of H, O and small molecules on Ru, Rh and Ir, derived from measurements, the mean absolute error was 0.33 eV (29% of the mean size) in rev-vdW-DF2, 0.49 (43%) in r²SCAN+rVV10, 0.33 (29%) in optB88-vdW and 0.29 (25%) in RPBE. In rev-vdW-DF2, all of them were too strong. RPBE's error is mostly that of NH₃ and two alkanes, which it binds too weakly or not at all. In rev-vdW-DF2, 7 differences between them of over 0.2 eV (0.61 on average) were 25% off, and 100% had the right sign. So rev-vdW-DF2 missed our pass mark (0.2 eV and 25%, with differences under 50% off and 85% right in sign). Trends between faces are barely tested. No measured case had a halogen, a precursor or a large ligand, or was on Mo or a compound.", "A random 75 early fragments were searched again, about three times as hard and from another seed. In rev-vdW-DF2 that found a state over 0.1 eV lower (3% of a mean formation energy) in 6 of them, by at most 0.8 eV. The larger ones among them had had about 50 to 65 starts on PET-MAD, where later ones have 112."], "first_starts_that_became_something_else_on_PET-MAD": {"SiCl2I* + I*": 38, "SiCl2* + 2 I*": 6, "SiClI* + Cl* + I*": 6, "SiClI2* + Cl*": 6, "others": 2}, "adsorption_energy_eV": {"reaction": "SiCl2I2(g) → SiCl2I2*", "rev-vdW-DF2": -2.32, "r²SCAN+rVV10": -2.21, "optB88-vdW": -2.41, "RPBE": -0.87, "range": "1.54 eV, 79% of their mean size (0.20 eV without RPBE)", "signs": "agree"}, "formation_energy_eV": {"reaction": "2 HCl(g) + SiH4(g) + 2 HI(g) → SiCl2I2* + 4 H2(g)", "rev-vdW-DF2": -5.18, "r²SCAN+rVV10": -5.2, "optB88-vdW": -5.36, "RPBE": -3.36, "range": "2.00 eV, 42% of their mean size (0.18 eV without RPBE)", "signs": "agree"}, "desorption": {"about": "Whole, by detailed balance with an ideal gas, assuming that every collision sticks with no barrier, on 15 sites a nm². It may react sooner. The adsorbate's atoms vibrate harmonically on a rigid slab, with imaginary modes and those under 50 cm⁻¹ raised to that, which understates the entropy of what is loosely bound.", "°C": [200, 300, 400], "rev-vdW-DF2_zero_point_change_on_adsorbing_eV": -0.01, "free_energy_of_adsorption_at_10_Pa_eV": {"rev-vdW-DF2": [-0.99, -0.73, -0.47], "r²SCAN+rVV10": [-0.89, -0.62, -0.36], "optB88-vdW": [-1.09, -0.82, -0.56], "RPBE": [0.46, 0.72, 0.98]}, "log10_rate_constant_per_s": {"rev-vdW-DF2": [-6.9, -2.8, 0.1], "r²SCAN+rVV10": [-5.8, -1.9, 0.8], "optB88-vdW": [-7.9, -3.6, -0.7], "RPBE": [8.5, 9.9, 10.9], "range": [16.4, 13.5, 11.6], "range_without_RPBE": [2.1, 1.7, 1.5]}}, "in_rev-vdW-DF2": {"bonded": "Cl to 1 Hf; Si to 1 Si; I to 1 Hf (×2)", "bonds_to_the_slab_Å": {"Cl1–Hf(s)": [2.74], "Si2–Si(s)": [2.62], "I4–Hf(s)": [2.85], "I5–Hf(s)": [2.83]}, "own_bonds_Å": {"Cl1–Si2": 2.23, "Si2–Cl3": 2.12, "Si2–I4": 2.82, "Si2–I5": 2.9}, "bader_charge_e": -0.98, "bader_charges_e": {"Cl1": -0.73, "Si2": 1.32, "Cl3": -0.71, "I4": -0.42, "I5": -0.44}, "work_function_eV": {"clean": 4.4, "with_it": 5.19}, "d_band_centre_of_the_bonded_atoms_when_clean_eV": 1.4, "largest_move_of_a_slab_atom_Å": 0.13, "wavenumbers_cm-1": "28 30 43 47 78 97 110 113 125 128 139 183 186 346 451", "poses_and_their_eV_above_it_on_the_structures_mesh": [["Cl to 1 Hf; Si to 1 Si; I to 1 Hf (×2)", 0.0], ["Si to 1 Hf; I to 2 Hf (×2)", 0.08], ["Cl to 1 Hf (×2); Si to 1 Si; I to 2 Hf", 0.17]], "structure_Å": "Cl1 0.00 0.00 1.97; Si2 -0.39 2.11 2.59; Cl3 -0.41 1.96 4.71; I4 2.34 2.78 2.53; I5 -3.27 1.74 2.50; Hf(s) 0.05 0.21 -0.76; Si(s) -0.59 2.77 0.07; Hf(s) 2.23 2.77 -0.32; Hf(s) -3.03 1.61 -0.32"}, "doubts": ["Some of these results are doubtful; see the notes after them."], "notes_on_the_results": {"doubts": ["It has a pose 0.23 eV lower in rev-vdW-DF2 that counts as broken, though its Si–I distance is only 3.21 Å, so its energy depends on where a bond is taken to end.", "In DFT 3 of its 6 starts didn't stay whole, and the lowest of those became SiClI2* + Cl*, so this minimum may be a high and short-lived one, whose energy is no guide to how strongly the face binds it."]}, "run_times": ["a search for a fragment's poses with the learned potential PET-MAD (53 atoms): 531 s on 16 vCPUs (Intel Xeon).", "relaxations with a learned potential, and not DFT (53 atoms): 16 s on one shared H100.", "rev-vdW-DF2 relaxation of a slab, 7 runs (48 to 53 atoms): 68 to 428 s each on 16 vCPUs (AMD EPYC, Intel Xeon).", "rev-vdW-DF2 single point on a slab, with a search for lower electronic states, 4 runs (48 to 53 atoms): 46 to 999 s each on 16 vCPUs (AMD EPYC, Intel Xeon).", "r²SCAN+rVV10 single point on a slab, with a search for lower electronic states, 2 runs (48 to 53 atoms): 94 to 140 s each on 16 vCPUs (AMD EPYC, Intel Xeon).", "optB88-vdW single point on a slab, with a search for lower electronic states, 2 runs (48 to 53 atoms): 55 to 150 s each on 16 vCPUs (Intel Xeon).", "RPBE single point on a slab, with a search for lower electronic states, 2 runs (48 to 53 atoms): 29 to 33 s each on 16 vCPUs (AMD EPYC).", "rev-vdW-DF2 force constants of an adsorbate by finite differences in the DFT code (53 atoms): 1,065 s on 16 vCPUs (Intel Xeon)."]}